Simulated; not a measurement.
{"formula": "TlCr2Cl6", "space_group": "P2_1/m", "property": "Bader charges", "method": {"name": "r²SCAN+U+rVV10 (U = 1 eV on Cr), with Bader's analysis of the density", "program": "our DFT code", "known_error": "In our tests on over 100 crystals, our DFT code's and VASP's mean charges of an element differed by 0.01 e in the median, and by about 0.3 e at most, in perchlorates, where our DFT code's match a calculation with all the electrons."}, "notes": ["A Bader charge is not an oxidation state: in a salt it's usually smaller, and in an alloy it also counts how the atoms share the space.", "Our own script averages the atoms' charges, and gives any maximum of the density on a bond between two like atoms of a non-metal or metalloid to those atoms.", "Electrons between the atoms, as in an electride, count as an atom's unless the density has a maximum there.", "The values leave out spin–orbit coupling.", "The remaining notes are on the crystal's structure and ground state.", "r²SCAN+U+rVV10 can choose the wrong magnetic order, or give one to a crystal that really has none."], "caution": "The crystal's structure or ground state is in some doubt; see the notes after the results.", "values": {"mean_charges_e": {"Tl": 0.79, "Cr": 1.55, "Cl": -0.65}, "mean_basin_volumes_Å3": {"Tl": 32.8, "Cr": 10.1, "Cl": 29.5}}, "structure": {"cell": {"a": 6.292, "b": 10.887, "c": 6.975, "beta": 90.19}, "sites": [["Tl", "2e", 0.2123, 0.25, 0.49], ["Cr", "4f", 0.2612, 0.5853, 0.9843], ["Cl", "2e", 0.6151, 0.25, 0.2304], ["Cl", "2e", 0.8762, 0.25, 0.8318], ["Cl", "4f", 0.063, 0.0588, 0.1993], ["Cl", "4f", 0.4309, 0.0722, 0.808]], "relaxed_in": "r²SCAN+U+rVV10 (U = 1 eV on Cr)", "starting_structure": "a calculated one from the Alexandria database"}, "ground_state": {"method": "r²SCAN+U+rVV10", "program": "our DFT code", "energy_above_hull_meV_per_atom": 54, "magnetic_order": "ferromagnetic", "kind_of_order_is_decided_in_this_method": false}, "notes_on_the_results": {"notes": ["The basins leave out 4% of the cell, where the density is under 0.001 electrons per bohr³.", "The remaining notes are on the crystal's structure and ground state.", "The crystal's relaxation began in space group P-31m with 9 atoms in the primitive cell, and didn't keep that symmetry.", "The magnetic order is undecided, since an order that lay near or below parallel spins in rougher runs has no final run on this structure.", "The ground state's Fermi level lies about 0.2 eV above a gap of about 1.4 eV, with 2 electrons between them for every 18 atoms, and about 0.2 eV below a gap of about 0.5 eV, with 2 holes between them for every 18 atoms.", "The crystal comes out as a metal with its U, which suits insulators: a U favours moments, and an order of charges or orbitals that would open a gap can be missed."]}, "run_times": {"this_property": ["Our DFT code, r²SCAN+U+rVV10 single point with Bader charges (36 atoms, 96 k-points, spin-polarised): 8.3 min on 16 vCPUs (AMD EPYC)."]}}